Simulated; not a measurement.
{"formula": "Na2ThAs2", "space_group": "P-3m1", "property": "relaxed structure and formation energy", "method": {"name": "r²SCAN+rVV10", "program": "our DFT code"}, "notes": ["A learned potential took the relaxation's first steps, and DFT finished it. No distortion of lower symmetry was looked for, except any that an order of spins or orbitals brings, so the crystal may be unstable against one.", "The values with spin–orbit coupling rest on a further run, with no atom moved. All the others leave it out. In our tests on ThN and ThTe, the coupling raised the formation energy by 0.01 eV per atom in our DFT code, but by 0.06 and 0.03 in VASP.", "The hull is built from a list of measured and predicted phases of these elements, in the same method. Most of those were relaxed by a learned potential and then loosely by DFT, which in a few left the potential's cell as it was.", "In our tests the cohesive energies of Th to Cm missed by up to 1 eV per atom.", "The formation energy is relative to bcc Na, fcc Th and grey As.", "Our list of phases has no other structure of this formula, so none was compared.", "Thorium has no stable isotope, so this crystal is radioactive.", "The gap in r²SCAN+rVV10 is typically 20 to 30% too narrow, by our tests."], "values": {"formation_energy_eV_per_atom": -1.033, "energy_above_hull_meV_per_atom": 0, "cohesive_energy_eV_per_atom": 3.98, "band_gap_eV": 1.6, "gap_is_direct": false, "least_direct_gap_eV": 1.84, "density_g_per_cm3": 5.45, "volume_Å3_per_atom": 26.07, "magnetic_order": "none", "formation_energy_with_spin_orbit_eV_per_atom": -1.034, "band_gap_with_spin_orbit_eV": 1.52, "least_direct_gap_with_spin_orbit_eV": 1.79, "dimensions_of_bonding": 3, "is_polar": false, "nearest_neighbours_Å": {"Na–As": 2.89, "Th–As": 3.02}, "neighbours": {"Na": "4 As (3 at 2.89 and 1 at 3.10 Å) [NaAs₄ tetrahedron, angles 102 to 117°]", "Th": "6 As at 3.02 Å [ThAs₆ octahedron, angles 84 to 96°]", "As": "4 Na (3 at 2.89 and 1 at 3.10 Å) and 3 Th at 3.02 Å"}, "shortest_distances_of_other_pairs_Å": {"Na–Na": 3.16, "Na–Th": 3.85}, "lowest_mixture_of_other_formulas": [{"formula": "Na3As", "space_group": "P6_3/mmc", "share_of_atoms": 0.533, "formation_energy_eV_per_atom": -0.544, "structure_is_from": "the Materials Project"}, {"formula": "Th3As4", "space_group": "I-43d", "share_of_atoms": 0.467, "formation_energy_eV_per_atom": -1.566, "structure_is_from": "the Materials Project"}], "energy_above_that_mixture_meV_per_atom": -12}, "structure": {"cell": {"a": 4.477, "c": 7.509}, "sites": [["Na", "2d", "1/3", "2/3", 0.3795], ["Th", "1a", 0, 0, 0], ["As", "2d", "1/3", "2/3", 0.7924]], "relaxed_in": "r²SCAN+rVV10", "before_relaxation": {"source": "a calculated one from the Alexandria database", "space_group": "P-3m1", "cell": {"a": 4.511, "c": 7.599}, "sites": [["Na", "2d", "1/3", "2/3", 0.377], ["Th", "1a", 0, 0, 0], ["As", "2d", "1/3", "2/3", 0.7961]]}}, "notes_on_the_results": {"notes": ["Through its 4 As, Na shares edges with 3 Na and 3 Th, and corners with 6 Na (Na–As–Na 102°) and 6 Th. Through its 6 As, Th shares edges with 6 Na and 6 Th, and corners with 12 Na.", "The relaxed crystal is itself among the listed phases, one from Alexandria.", "No moments survive from a start with parallel spins.", "The band gap is indirect, from a point near k = (0.13, 0.13, 0) to a point near k = (0, 0.35, 0.45). The least direct gap lies at a point near k = (0.32, 0, 0.39). Here k is in the reciprocal axes of the conventional cell."], "on_the_method": {"known_error": "On compounds with a large volume per atom in our tests, it missed measured formation enthalpies by 0.06 eV per atom and volumes by 1.7% on average. Its competing phases and elements may have used any of our builds. Put on one zero, their energies agreed within 0.13 meV per atom in nine of ten, but about one magnetic run in fifty ended in another state."}}, "run_times": {"relaxation_and_ground_state": ["The learned potential PET-MAD, first guess at the structure, which DFT may not use (5 atoms): 10 s on 4 vCPUs (Intel Xeon).", "Our DFT code, r²SCAN+rVV10 single point, 3 runs (5 atoms): from 4 s (75 k-points, spin-polarised) to 9 s (375 k-points) on 4 vCPUs, summing to 17 s.", "Our DFT code, r²SCAN+rVV10 relaxation (5 atoms, 75 k-points, 5 steps): 9 s on 4 vCPUs (Intel Xeon).", "Our DFT code, r²SCAN+rVV10 single point with band energies, 3 runs (5 atoms, 75 k-points): from 4 s (bands at 70 k-points) to 7 s (bands at 50 k-points) on 4 vCPUs, summing to 15 s.", "Our DFT code, r²SCAN+rVV10+SOC single point with band energies (5 atoms, 75 k-points, bands at 10 k-points): 6 s on 4 vCPUs (AMD EPYC).", "Together these used 3.8 vCPU-minutes."]}}